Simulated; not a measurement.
{"formula": "ScAm2NbO6", "space_group": "P2_1/c", "property": "band gap", "method": {"name": "HSE06, without phonons or spin–orbit coupling", "program": "our DFT code", "known_error": "We have no test on such magnets, and in our tests on four magnetic dioxides of actinides HSE06 missed the measured gap by 0.3 eV on average."}, "notes": ["With americium this gap may depend on the code: in our one test, of its diiodide, VASP's was 0.4 eV narrower than our DFT code's.", "HSE06's band edges were sought on its k-mesh, at points where the ground state's bands lie at or near their edges, and where its own levels pointed to a narrower gap. So a place that symmetry doesn't fix is usually taken from those bands, and is only rough.", "HSE06 with spin–orbit coupling isn't set up here for magnets.", "Spin–orbit coupling, which is left out, splits a partly filled f shell, and may change this gap markedly.", "Coordinates of k are in the reciprocal axes of the conventional cell.", "The remaining notes are on the crystal's structure and ground state.", "Rough estimates, from structures that learned potentials relaxed, put some other structures of this formula higher, and DFT didn't calculate them.", "Nearly all the compounds of Am from which the hull is built are copies of like elements' compounds, so a missing competing phase is likelier than usual.", "A partly filled 5f shell has several states in r²SCAN, and a calculation can end in one that is up to 0.1 eV per atom above the lowest, with another gap and another ranking of the magnetic orders. In our tests against measurement, r²SCAN bound trivalent americium too weakly, by about 0.8 eV for each Am atom, and tetravalent by 0.4. So it can make americium divalent where it really isn't.", "The ground state's moments on americium are the spins alone, without the orbital moments that spin–orbit coupling brings. In trivalent americium, the usual kind, the orbital moment cancels the spin, so americium may really have no moment.", "r²SCAN puts the filled 5f levels of americium too high and the empty ones too low, so the real gap may be much wider than r²SCAN's, as it was by 1.5 to 2 eV in our tests of three dioxides.", "r²SCAN can choose the wrong magnetic order, or give one to a crystal that really has none."], "structure": {"cell": {"a": 5.643, "b": 5.742, "c": 9.794, "beta": 125.11}, "sites": [["Sc", "2a", 0, 0, 0], ["Am", "4e", 0.264, 0.0502, 0.7504], ["Nb", "2d", 0.5, 0, 0.5], ["O", "4e", 0.1699, 0.0183, 0.2554], ["O", "4e", 0.26, 0.7069, 0.0442], ["O", "4e", 0.3422, 0.218, 0.0476]], "relaxed_in": "r²SCAN", "starting_structure": "a guess, made by putting other elements into another crystal's structure, with its cell estimated from like compounds, by learned potentials and a fit to DFT's volumes"}, "values": {"band_gap_eV": 0.87, "gap_type": "indirect", "valence_top_at": "near k = (0, 0.33, 0)", "conduction_bottom_at": "Γ", "least_direct_gap_eV": 0.9, "least_direct_gap_at": "Γ", "band_gap_with_spin_orbit_eV": null}, "ground_state": {"method": "r²SCAN", "program": "our DFT code", "energy_above_hull_meV_per_atom": 0, "band_gap_eV": 0.26, "band_gap_with_spin_orbit_eV": 0.0, "magnetic_order": "antiferromagnetic"}, "run_times": {"this_property": ["Our DFT code, HSE06 single point with band energies, 2 runs (20 atoms, 36 k-points, spin-polarised): 11 min (bands at 7 k-points) and 12 min (bands at 6 k-points) on 16 vCPUs (Intel Xeon).", "Our DFT code, PBEsol+U single point (20 atoms, 12 k-points, spin-polarised): 35 s on 4 vCPUs (Intel Xeon).", "Our DFT code, HSE06 single point (20 atoms, 36 k-points, spin-polarised): 7.8 min on 16 vCPUs (Intel Xeon).", "Together these used 8.2 vCPU-hours."]}}